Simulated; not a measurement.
{"formula": "Ca5Ga3", "space_group": "I4/mcm", "property": "electric field gradients and quadrupole couplings", "method": {"name": "r²SCAN", "program": "dft", "known_error": "These runs use the DFT code's usual PAW data, as the ground state did."}, "notes": ["The gradients are for atoms at rest. Vzz is the tensor's principal value of largest size. A coupling is the size of eQVzz/h, for the isotope's tabulated quadrupole moment Q (Stone, IAEA, INDC(NDS)-0833, 2021). A site's number counts its element's sites in the structure's order.", "The gradients are those of the magnetic state, whose order, uneven filling of the orbitals or slight distortion can give a site a gradient or an asymmetry that the structure's symmetry forbids. Where it makes a site's atoms differ, the largest is given. An NQR line leaves out the hyperfine field of that order, which would split it."], "caution": "Some of these results are doubtful; see the notes after them.", "structure": {"cell": {"a": 7.914, "c": 14.886}, "sites": [["Ca", "4c", 0, 0, 0], ["Ca", "16l", 0.1789, 0.6789, 0.1436], ["Ga", "4a", 0, 0, 0.25], ["Ga", "8h", 0.391, 0.891, 0]], "relaxed_in": "r²SCAN", "starting_structure": "a calculated one from the Materials Project"}, "values": {"sites": {"Ca1": {"Vzz_1e21_V_per_m2": 1.47, "asymmetry": 0.0, "isotope": "43Ca", "quadrupole_coupling_size_MHz": 1.45, "highest_NQR_line_MHz": 0.311}, "Ca2": {"Vzz_1e21_V_per_m2": 1.29, "asymmetry": 0.4, "isotope": "43Ca", "quadrupole_coupling_size_MHz": 1.27, "highest_NQR_line_MHz": 0.268}, "Ga1": {"Vzz_1e21_V_per_m2": 1.55, "asymmetry": 0.0, "Vzz_axis": "along c", "isotope": "69Ga", "quadrupole_coupling_size_MHz": 6.41, "highest_NQR_line_MHz": 3.2}, "Ga2": {"Vzz_1e21_V_per_m2": -7.83, "asymmetry": 0.1, "Vzz_axis": "at right angles to c (towards a neighbouring Ga)", "isotope": "69Ga", "quadrupole_coupling_size_MHz": 32.4, "highest_NQR_line_MHz": 16.2}}}, "ground_state": {"method": "r²SCAN", "program": "dft", "energy_above_hull_meV_per_atom": 6, "magnetic_order": "ferromagnetic", "kind_of_order_is_decided_in_this_method": false}, "notes_on_the_results": {"notes": ["At Ga1, a coarser mesh of k-points changes the gradient by 9%.", "At Ca1 and Ca2, a coarser mesh of k-points may change the gradient by up to a quarter, or by 0.04 × 10²¹ V/m² where it is small.", "The remaining notes are on the crystal's structure and ground state.", "The magnetic order is undecided, since the lowest states are too close to rank with confidence. DFT often gives a metal weak moments that the real one lacks, so this one's may not be real."]}, "run_times": {"this_property": ["r²SCAN single point with electric field gradients (16 atoms, 432 k-points, spin-polarised): 56 s on 16 vCPUs (Intel Xeon).", "r²SCAN single point with electric field gradients on a coarser k-mesh as a check (16 atoms, 200 k-points, spin-polarised): 2.5 min on 4 vCPUs (Intel Xeon).", "Together these used 25 vCPU-minutes."]}}